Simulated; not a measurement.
{"formula": "ZrSiO4", "space_group": "I4_1/amd", "property": "the gap in a hybrid made for molecules, with unscreened exchange at long range", "method": {"name": "a long-range corrected hybrid, starting from the crystal as relaxed in r²SCAN", "program": "dft", "settings": {"hybrid": "CAM-B3LYP"}, "run_in": "CAM-B3LYP", "as_run": ["The DFT code calculated the crystal as relaxed in r²SCAN, with no atom moved, in CAM-B3LYP, which has 19% exact exchange at short range and 65% at long range, with parameters fitted to molecules."], "in_general": "CAM-B3LYP (Yanai et al., 2004) and LC-ωPBE (Vydrov and Scuseria, 2006) lack a crystal's screening. Spin–orbit coupling and zero-point motion are left out. Allowing for those, in our tests CAM-B3LYP's gaps were 1 to 3 eV too wide in semiconductors and main-group oxides, and LC-ωPBE's 4 to 5, reaching 5 and 7 with partly filled d shells. CAM-B3LYP was within about 1 eV in alkali halides and alkaline-earth fluorides. The DFT code gives the levels and the moments. Our own scripts find the band edges, taking levels between the k-mesh's points from a like hybrid of shorter range."}, "notes": ["The DFT code calculated the crystal as relaxed in r²SCAN, with no atom moved, in CAM-B3LYP, which has 19% exact exchange at short range and 65% at long range, with parameters fitted to molecules."], "structure": {"origin_choice": 2, "cell": {"a": 6.624, "c": 5.988}, "sites": [["Zr", "4a", 0, 0.75, 0.125], ["Si", "4b", 0, 0.25, 0.375], ["O", "16h", 0, 0.066, 0.1959]], "relaxed_in": "r²SCAN", "starting_structure": "a measured one from the Crystallography Open Database"}, "values": {"band_gap_by_CAM-B3LYP_in_eV": 9.79}, "notes_on_the_results": {"notes": ["Band gap (CAM-B3LYP): 9.79 eV, indirect, from Γ to a point near k = (0.42, 0.39, 0.45). The least direct gap is 10.10 eV, at Γ. r²SCAN's own gap is 5.24 eV, and its least direct gap is 5.46 eV. Here k is in the reciprocal axes of the conventional cell."]}, "run_times": {"this_calculation": ["CAM-B3LYP single point (12 atoms, 45 k-points): 9 s on 16 vCPUs (Intel Xeon).", "The DFT code, double-range-separated hybrid single point with band energies (12 atoms, 45 k-points, bands at 5 k-points): 37 s on 16 vCPUs (AMD EPYC).", "Together these used 12 vCPU-minutes."]}}